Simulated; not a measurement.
{"formula": "Na3Y2NpSe6", "space_group": "C2/m", "property": "effective masses", "method": {"name": "r²SCAN+rVV10 without spin–orbit coupling or phonons, as the bare bands' conductivity masses, averaged over each edge's carriers at 300 K", "program": "The DFT code and BoltzTraP2 26.3.1"}, "notes": ["A carrier's mass is the harmonic mean over directions.", "The distance to the next band is the least at one k-point, among the states within 0.1 eV of the edge.", "The moments are held in their order, which a real crystal may have lost at 300 K. Another order, even of nearly the same energy, can halve or double a heavy mass.", "Values are capped at 50 mₑ. A heavier mass is only rough, and the interpolation's noise can make it far too light.", "In reality an actinide's 5f bands are much changed by spin–orbit coupling and by correlation, which are left out, so the figures for any edge that is made of them are only a rough guide.", "The remaining notes are on the crystal's structure and ground state.", "A partly filled 5f shell has several states in r²SCAN, and a calculation can end in one that is up to 0.1 eV per atom above the lowest, with another gap and another ranking of the magnetic orders.", "The ground state's moments on neptunium are the spins alone, without the orbital moments that spin–orbit coupling brings. The real moments on neptunium, and their order, may be quite different, or they may vanish.", "r²SCAN puts the filled 5f levels of neptunium too high and the empty ones too low, so the real gap may be much wider than r²SCAN's.", "With spin–orbit coupling a gap in r²SCAN+rVV10 is usually too narrow, so it needn't be nearer the real one than the gap without.", "r²SCAN+rVV10 can choose the wrong magnetic order, or give one to a crystal that really has none."], "caution": "Some of these results are doubtful; see the notes after them.", "values": {"electron_mass_mₑ": 0.52, "electron_masses_by_direction_mₑ": {"along b": 0.46, "at 2° from a": 0.47, "at 2° from the normal to the ab plane": 0.7}, "electron_density_of_states_mass_mₑ": 1.3, "effective_density_of_conduction_states_at_300_K_per_cm3": 3.8e+19, "distance_to_the_next_conduction_band_of_its_spin_eV": 0.27, "hole_mass_mₑ": 3.6, "hole_masses_by_direction_mₑ": {"along b": 1.7, "along a": 4.3, "normal to the ab plane": "over 50"}, "hole_density_of_states_mass_mₑ": 4.8, "effective_density_of_valence_states_at_300_K_per_cm3": 2.7e+20, "distance_to_the_next_valence_band_of_its_spin_eV": 0.0}, "structure": {"cell": {"a": 7.203, "b": 12.478, "c": 7.259, "beta": 109.33}, "sites": [["Na", "2a", 0, 0, 0], ["Na", "4g", 0, 0.3344, 0], ["Y", "4h", 0, 0.1668, 0.5], ["Np", "2d", 0, 0.5, 0.5], ["Se", "4i", 0.2382, 0, 0.7349], ["Se", "8j", 0.2483, 0.33, 0.7346]], "relaxed_in": "r²SCAN+rVV10", "starting_structure": "a calculated one from the Alexandria database"}, "ground_state": {"method": "r²SCAN+rVV10", "program": "dft", "energy_above_hull_meV_per_atom": 3, "magnetic_order": "antiferromagnetic"}, "notes_on_the_results": {"notes": ["Holes: 1.70 mₑ along b, 4.27 along a and 91 normal to the ab plane, with a harmonic mean of 3.60. Their density-of-states mass, with all bands and valleys, is 4.85 mₑ. At the edge's own wavevector, the next band of its spin lies 0.05 eV lower. Among the states within 0.1 eV of the edge, that vertical distance falls to zero.", "The magnetic cell is twice as large as the crystal's primitive cell. That folds the bands, so the next band can be the same one, brought from another wavevector.", "The remaining notes are on the crystal's structure and ground state.", "The ground state's band edges weren't searched for again with spin–orbit coupling, so its gap with that may be too wide."], "on_the_method": {"known_error": "We have no test on magnets or on bands as narrow as its holes', whose masses depend strongly on the functional, and whose real carriers often hop as small polarons."}}, "run_times": {"this_property": ["r²SCAN+rVV10 single point with band energies, 7 runs (24 atoms, 75 k-points, spin-polarised): from 1.7 min (bands at 1 k-point) to 18 min (bands at 207 k-points) on 16 vCPUs, summing to 44 min.", "BoltzTraP2, band interpolation and Boltzmann transport (24 atoms, 14 bands, 725 irreducible k-points): 16 s on 4 vCPUs (AMD EPYC).", "Together these used 12 vCPU-hours."]}}